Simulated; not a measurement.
{"formula": "TmTe", "space_group": "Fm-3m", "property": "a calculation that gave no result", "of": "the optical frequencies, with the atoms that move in each", "method": {"name": "lattice dynamics at Γ, starting from the crystal as relaxed in r²SCANh", "program": "our DFT code", "in_general": "The harmonic frequencies at the zone centre of the primitive cell are calculated in the ground state's own method and magnetic order, for a metal or an insulator. They leave out the longitudinal shift, anharmonicity and the rest of the zone, so they can't show that a crystal is stable. Against 15 or more crystals' measurements, r²SCAN's and HSE06's highest frequency was typically 2 or 3% off, more if soft. Our DFT code gives the force constants, or VASP the forces on displaced atoms, from which our own scripts take them. The scripts impose the crystal's symmetry and the acoustic sum rule, and find the modes.", "caveats": ["Its ground states have the 4f electrons of Tm in the valence, without multiplets, so a moment is a spin moment alone. The real Tm²⁺ ion also has a larger orbital moment."]}, "notes": ["Its times may leave out other runs that it had begun."], "structure": {"cell": {"a": 6.328}, "sites": [["Tm", "4a", 0, 0, 0], ["Te", "4b", 0.5, 0.5, 0.5]], "relaxed_in": "r²SCANh", "starting_structure": "a measured one from the Crystallography Open Database"}, "notes_on_the_results": {"notes": ["It was stopped before it finished."]}, "run_times": {"this_calculation": ["Our DFT code, r²SCANh finite-difference Γ-point phonons with their ground state, unfinished (8 atoms, 432 k-points, spin-polarised): 11 h on 32 vCPUs (AMD EPYC)."]}}